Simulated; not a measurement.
{"formula": "C6H8BaO10S2", "space_group": "P-1", "property": "orbital make-up of the electronic states", "method": {"name": "r²SCAN+rVV10, with Löwdin's projections of the states", "program": "our DFT code", "known_error": "In our tests on 61 crystals, our DFT code and VASP agreed within 0.05 eV on a centre and 1 point on a share nine times in ten, but another choice of orbitals often changes a share by 10 to 60% of itself, and typically moves a centre by 0.1 eV, or by 0.3 for an early metal's d and 0.7 for a metal's p."}, "notes": ["Our DFT code projects the states on free atoms' orbitals, made orthogonal by Löwdin's method, and our own script averages over energy, so counts and shares are approximate.", "A shell's centre is the mean energy of the middle 80% of its filled states, over all its element's atoms, and its marks are the means around their 10% and 90% points. Its count includes its share of the bonds, so a formally empty shell has one too.", "Energies are from the valence-band top, and states are counted down to −12 eV, or −17 for Ba 5p. A shell may have gaps between its marks, so its centre is a mean and needn't be a level. Weight in a distant band can pull a mark far out, and the centre too.", "The shares of the highest filled and the lowest empty state are means over any states that are degenerate with them. Those within 0.3 eV can differ, since a flatter band nearby can outweigh that state.", "The rest of the states lies in shells that aren't named, such as most elements' outer s, or in no orbital, as between the atoms. Most metals' empty p shells aren't projected on, so their neighbours' counts and shares take in part of that weight.", "The empty d shell of Ba is projected on for the shares, and not for the counts.", "The d shell of Ba is wide enough to take in part of the neighbours' states, so its weight in the filled states can be too high.", "These states are calculated without spin–orbit coupling, which would split Ba 5p.", "The remaining notes are on the crystal's structure and ground state.", "The gap in r²SCAN+rVV10 is typically 20 to 30% too narrow, by our tests."], "caution": "Some of these results are doubtful; see the notes after them.", "structure": {"cell": {"a": 7.097, "b": 8.781, "c": 9.233, "alpha": 84.04, "beta": 87.76, "gamma": 85.09}, "sites": [["Ba", "2i", 0.2132, 0.2927, 0.0671], ["H", "2i", 0.1195, 0.0481, 0.4461], ["H", "2i", 0.0401, 0.9116, 0.1477], ["H", "2i", 0.1693, 0.0404, 0.8344], ["H", "2i", 0.1565, 0.2735, 0.4271], ["H", "2i", 0.1738, 0.4091, 0.6322], ["H", "2i", 0.2206, 0.0898, 0.5817], ["H", "2i", 0.348, 0.6686, 0.1085], ["H", "2i", 0.3967, 0.8512, 0.5532], ["C", "2i", 0.2251, 0.5005, 0.5567], ["C", "2i", 0.2339, 0.4859, 0.4082], ["C", "2i", 0.2786, 0.634, 0.607], ["C", "2i", 0.2891, 0.608, 0.3091], ["C", "2i", 0.3477, 0.7506, 0.5124], ["C", "2i", 0.3515, 0.7371, 0.3635], ["O", "2i", 0.0836, 0.1225, 0.8675], ["O", "2i", 0.1151, 0.1219, 0.5177], ["O", "2i", 0.124, 0.8061, 0.7986], ["O", "2i", 0.1471, 0.5317, 0.8617], ["O", "2i", 0.1878, 0.3602, 0.3509], ["O", "2i", 0.2588, 0.9978, 0.2143], ["O", "2i", 0.2774, 0.5905, 0.1661], ["O", "2i", 0.4309, 0.6701, 0.8534], ["O", "2i", 0.4284, 0.0392, 0.6851], ["O", "2i", 0.5026, 0.1788, 0.8887], ["S", "2i", 0.2456, 0.6632, 0.7929], ["S", "2i", 0.4272, 0.8907, 0.2432]], "relaxed_in": "r²SCAN+rVV10", "starting_structure": "a measured one from the Crystallography Open Database"}, "values": {"filled_shells": {"Ba 5p": {"electrons_per_atom": 6.0, "centre_eV": -11.14, "lower_mark_eV": -11.6, "upper_mark_eV": -8.9}, "H 1s": {"electrons_per_atom": 0.4, "centre_eV": -7.24, "lower_mark_eV": -9.8, "upper_mark_eV": -4.3}, "C 2p": {"electrons_per_atom": 2.6, "centre_eV": -5.16, "lower_mark_eV": -9.6, "upper_mark_eV": -0.8}, "O 2p": {"electrons_per_atom": 4.9, "centre_eV": -4.28, "lower_mark_eV": -8.3, "upper_mark_eV": -1.8}, "S 3p": {"electrons_per_atom": 1.4, "centre_eV": -7.26, "lower_mark_eV": -10.2, "upper_mark_eV": -5.2}}, "shares_within_0.3_eV_of_the_valence_band_top_percent": {"C 2p": 63, "O 2p": 35, "the rest": 1}, "shares_within_0.3_eV_of_the_conduction_band_bottom_percent": {"C 2p": 79, "O 2p": 10, "S 3p": 3, "Ba 5d": 1, "the rest": 7}, "shares_of_the_highest_filled_state_percent": {"C 2p": 67, "O 2p": 32, "the rest": 1}, "shares_of_the_lowest_empty_state_percent": {"C 2p": 78, "O 2p": 10, "S 3p": 4, "Ba 5d": 1, "the rest": 7}}, "ground_state": {"method": "r²SCAN+rVV10", "program": "our DFT code", "energy_above_hull_meV_per_atom": 148, "magnetic_order": "none"}, "notes_on_the_results": {"notes": ["What a shell has below the lowest energy that is counted, as in the 2s bands of N, O and F, is left out, so its count can be short. That limit may run through a band here, so the marks and centres of S 3p may depend on it.", "The highest energy at which Ba 5p holds most of the states is −10.85 eV, and the next band begins 0.20 eV above that.", "The remaining notes are on the crystal's structure and ground state.", "The crystal's relaxation moved far from the starting structure."]}, "run_times": {"this_property": ["Our DFT code, r²SCAN+rVV10 single point with density of states, 2 runs (54 atoms, 36 k-points, 336-point k-mesh for the density of states): 2.2 to 2.3 min each on 16 vCPUs (AMD EPYC).", "Of these, the runs added for the analysis of the shells (methods run: r²SCAN+rVV10) used 35 vCPU-minutes.", "Of these, the runs added for the analysis of the band edges (methods run: r²SCAN+rVV10) used 37 vCPU-minutes.", "A calculation may also rest on runs that weren't added for it."]}}